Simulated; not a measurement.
{"formula": "SrYAgSe3", "space_group": "P2_1/m", "property": "effective masses", "method": {"name": "r²SCAN+rVV10 without spin–orbit coupling or phonons, as the bare bands' conductivity masses, averaged over each edge's carriers at 300 K", "program": "The DFT code and BoltzTraP2 26.3.1", "known_error": "In our tests against HSE06 with spin–orbit coupling, r²SCAN's mean masses were 8% off for the electrons of 12 semiconductors and 13% off for the holes of nine, which were mostly too light."}, "notes": ["A carrier's mass is the harmonic mean over directions.", "The distance to the next band is the least at one k-point, among the states within 0.1 eV of the edge.", "Coordinates of k are in the reciprocal axes of the conventional cell.", "The remaining notes are on the crystal's structure and ground state.", "r²SCAN+rVV10 puts Cu's and Ag's filled d levels too high, so such a compound's gap is typically 0.6 to 1.1 eV too narrow, and can close."], "structure": {"cell": {"a": 8.38, "b": 4.149, "c": 9.247, "beta": 104.41}, "sites": [["Ag", "2e", 0.0893, 0.25, 0.0846], ["Sr", "2e", 0.2, 0.25, 0.7439], ["Y", "2e", 0.6769, 0.25, 0.665], ["Se", "2e", 0.0964, 0.25, 0.3712], ["Se", "2e", 0.562, 0.25, 0.3441], ["Se", "2e", 0.7387, 0.25, 0.9837]], "relaxed_in": "r²SCAN+rVV10", "starting_structure": "a calculated one from the Alexandria database"}, "values": {"electron_mass_mₑ": 0.46, "electron_masses_by_direction_mₑ": {"along b": 0.32, "at 5° from a": 0.34, "at 5° from the normal to the ab plane": 2.1}, "electron_density_of_states_mass_mₑ": 0.58, "effective_density_of_conduction_states_at_300_K_per_cm3": 1.1e+19, "conduction_bottom_at": "zone-boundary point k = (0, 0, 0.5)", "distance_to_the_next_conduction_band_eV": 0.38, "hole_mass_mₑ": 0.86, "hole_masses_by_direction_mₑ": {"along b": 0.34, "at 4° from the normal to the bc plane": 2.4, "at 4° from c": 10}, "hole_density_of_states_mass_mₑ": 1.6, "effective_density_of_valence_states_at_300_K_per_cm3": 5.1e+19, "valence_top_at": "Γ", "distance_to_the_next_valence_band_eV": 0.23}, "ground_state": {"method": "r²SCAN+rVV10", "program": "dft", "energy_above_hull_meV_per_atom": 0, "magnetic_order": "none"}, "run_times": {"this_property": ["r²SCAN+rVV10 single point with band energies, 6 runs (12 atoms, 36 k-points): from 11 s (bands at 52 k-points) to 21 s (bands at 320 k-points) on 16 vCPUs (AMD EPYC), summing to 1.9 min.", "BoltzTraP2, band interpolation and Boltzmann transport (12 atoms, 5 bands, 690 irreducible k-points): 25 s on 4 vCPUs (Intel Xeon).", "Together these used 31 vCPU-minutes."]}}